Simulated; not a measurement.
{"what": "the Ti 2p, Hf 4f and O 1s XPS lines at a defect", "defect": "a vacancy of O", "place": "2.0 Å from the electrode's outer plane at interface 1", "stack": "monoclinic HfO₂(010) between TiN(001) electrodes", "series": ["XPS lines: A vacancy of O (3-fold in the interior), in a stack of monoclinic HfO₂(010) between TiN(001) electrodes, by its depth", "XPS lines: A vacancy of O at the interface, for monoclinic HfO₂ between electrodes, by the electrode", "XPS lines: A vacancy of O (4-fold in the interior), in a stack of monoclinic HfO₂(010) between TiN(001) electrodes, by its depth"], "model": "The clean cell has 288 atoms and an area of 107 Å², with sides of 10.6 and 10.7 Å. It repeats the electrode and the oxide with no vacuum, so it's a shorted capacitor with two interfaces, whose outer planes of metal are 21.5 Å apart. The electrode is 5 atomic planes of rock-salt TiN(001). It's strained by +2.5% and −3.0% in the plane, to fit the oxide, which has r²SCAN's lattice. The oxide has its exact formula, with no further oxygen for the electrode. From interface 1 to 2, its planes of 8 cations have 12, 12, 16, 16, 16, 16, 13 and 11 O atoms before, between and after them. The electrode has drawn O outwards, so that the oxide's outer layers are rebuilt and have O vacancies of their own. The learned potential PET-MAD annealed its faces from 2200 K, with springs that kept the electrode whole and the layers from mixing. r²SCAN took the lowest of 3 such stacks, tried 14 local disturbances on it (none of the last round lowered it by over 0.06 eV), and relaxed its atoms and period. It is one model, and a real interface has many structures. ", "method": "XPS binding energies by ΔSCF in VASP 6.6.1, with plane waves to 420 eV and PAW potentials, in the meta-GGA r²SCAN, the meta-GGA LAK and the GGA PBEsol, each self-consistent. A binding energy is the total energy with one core electron taken from one atom, less the ground state's, with the atoms held. The valence electrons relax about the hole. The hole is spherical and has no spin, and the other core electrons are frozen, so there are no multiplets, spin–orbit splittings, satellites or widths. The structures were relaxed beforehand in our DFT code's r²SCAN. The runs have the one k-point (¼, ¼, 0), 0.2 eV of Gaussian smearing and no spin. The electron goes to the Fermi level, so the cell stays neutral. The hole's periodic images are removed by this study's own model of a Gaussian charge between grounded plates, with the oxide's calculated optical permittivity. The metal's electrons screen the hole, partly on its own atom, whose gain is counted in the bands within about 1 eV of the Fermi level. Holes are made only in the metal and within about 5.5 Å of it, since in so small a cell a further one and its images can pull the oxide's conduction band down to the Fermi level. The defect has the lowest form that a search found near its site, from starts that were built by rule or proposed by learned potentials. It's named as it was built, and its bonds show what it became. Only a few of the added and near atoms have a hole. Most near ones were picked for a bond to an added atom or for the largest change of their potential in our DFT code, so they aren't typical. The Fermi level sets its charge. Its own images are removed by that model too, with the static permittivity and a charge that is fitted to the far atoms' levels. The PAW files are Hf_sv_GW, N, O and Ti_sv. Where mixing didn't settle, a run went on by direct minimisation, and any error from FEXCP is that first try's.", "known_errors": "Against measurements, this study's HSE06 values (r²SCAN's at metals) were off on average by 0.32 eV (28.4%) in 55 shifts of atoms at interfaces or defects (with the right sign in 50 of the 51 of 0.3 eV or more), 0.33 eV (12.1%) in 16 shifts between layers (with the right sign in 16 of the 16 of 0.3 eV or more) and 0.42 eV (42% of a typical shift of 1 eV) in 38 lines counted from another element's or from a metal's Fermi level. Our marks are 25% with nine right signs in ten for each of the first two groups, and 0.5 eV for the third. By those, the first misses. Without GeO₂'s values, whose miss led us to change Ge's PAW file, the first group was 0.29 eV (26.6%) off, and the first misses. 49 more measured values have no calculated one. A measured peak's assignment to a bonding is itself often inferred, and some were measured on another shell, as Ga's and Ge's 3d. Of the shifts in the first two groups, O's 12 were 0.50 eV (32.1%) off. As a test of the frozen core, HSE06's shifts between gas molecules were set against all-electron ΔSCF in PySCF: Ti 2p was, in one shift, 0.29 eV (7%) too large; Hf 4f was, on average over 3 shifts, 0.29 eV (21%) too large; O 1s was, on average over 15 shifts, 0.02 eV (1%) off. The oxide's binding energies include this model's interface dipole, and are probably too high: against 18 measurements, such stacks' barriers for electrons in our DFT code's HSE06 were 0.8 eV off on average (25%) with oxidised interfaces and 1.3 eV (42%) with stoichiometric ones, mostly too low. In r²SCAN, in two stacks on Ru, a 4 × 4 mesh of k-points lowered the metal's line by 0.12 to 0.13 eV, which can be most of a metal atom's shift, and six of the oxide's by up to 0.06 eV (6% of a shift of 1 eV). In four stacks, twice the area moved eight of the oxide's lines by −0.07 to +0.12 eV. It raised most those whose hole draws part of an electron into the oxide, as happens where the barrier is low. ", "notes": ["The electrode has drawn O outwards, so that the oxide's outer layers are rebuilt and have O vacancies of their own. ", "No value is given where the hole and its periodic images pull an empty level of the oxide down to the Fermi level, and so draw electrons from the metal, which sudden photoemission need not do. That is so in r²SCAN, LAK and PBEsol for Hf254 in the clean stack, Hf156 in the clean stack and Hf253 in the clean stack.", "A hole within 3.5 Å of the metal can take much of an electron from it. Its value is then that of this well-screened state, which lies up to about 1 eV under the poorly screened one, may hold only part of the line's intensity, and doesn't count in a mean line. That is so in r²SCAN, LAK and PBEsol for Hf136 in the clean stack."], "conventions": "A shift is positive where the binding energy is higher, and counts from a layer's mean line in the clean stack: Ti 2p from that of the electrode and Hf 4f and O 1s from that of the monoclinic HfO₂(010). A mean line is that of the layer's regular inner atoms, with their mean initial state and the mean screening of up to three of them. In the oxide they are those 3 to 5.5 Å from the metal, which screens them more than it would a thick film, and so unevenly that this zero is uncertain by a few tenths of an eV. A shift's initial-state part is that of the core's Kohn–Sham level in the ground state, and its final-state part is the rest, which comes from how the hole is screened. Each binding energy is calculated as a difference from the same line in a gas, and put on an absolute scale by the measured Ti 2p₃/₂ at 465.4 eV in TiCl₄ (as given in Kahk, Faraday Discuss., 236, 364, 2022) and O 1s at 539.9 eV in H₂O (as given in Huang, J. Chem. Theory Comput., 20, 7990, 2024). A shift uses no measured value. Bader charges are our DFT code's, in r²SCAN, without the hole. Atoms keep their numbers in the clean stack. A depth counts from the plane that divides two layers, which an interface's own atoms can lie on either side of. Added atoms follow the last. A change is an atom's binding energy with the defect, less its own in the clean stack. Places in Å count from the defect's centre, with z across the layers.", "mean_lines_of_the_clean_stack": [{"line": "Ti 2p", "layer": "electrode", "inner_atoms": 12, "of_which_a_hole_counts_in_the_mean": 1, "shift_eV": "the zero", "Ti 2p₃/₂ binding energy from the Fermi level, eV": {"r²SCAN": 455.09, "LAK": 454.97, "PBEsol": 455.52}, "standard_deviation_of_their_initial_state_shifts_in_PBEsol_eV": 0.02}, {"line": "Hf 4f", "layer": "monoclinic HfO₂(010)", "inner_atoms": 9, "of_which_a_hole_counts_in_the_mean": 0, "shift_eV": "the zero", "standard_deviation_of_their_initial_state_shifts_in_PBEsol_eV": 0.33}, {"line": "O 1s", "layer": "monoclinic HfO₂(010)", "inner_atoms": 25, "of_which_a_hole_counts_in_the_mean": 3, "shift_eV": "the zero", "O 1s binding energy from the Fermi level, eV": {"r²SCAN": 531.34, "LAK": 531.37, "PBEsol": 531.31}, "standard_deviation_of_their_initial_state_shifts_in_PBEsol_eV": 0.31, "part of the line that is screening by the other layers, in the continuum model, eV": -0.27}], "the_same_atoms_in_the_clean_stack": [{"atom": "Ti105", "place": "in the electrode's outer plane at interface 1", "bonds_angstrom": {"N75": 2.063, "N101": 2.081, "O126": 2.1, "N106": 2.114, "N98": 2.137, "N102": 2.137}, "bader_charge": 1.89, "Ti 2p shift, eV": {"r²SCAN": 0.1, "LAK": 0.11, "PBEsol": 0.08}, "parts_of_PBEsol's_shift_eV": {"initial_state": 0.09, "final_state": -0.01}, "Ti 2p₃/₂ binding energy from the Fermi level, eV": {"r²SCAN": 455.19, "LAK": 455.07, "PBEsol": 455.6}}, {"atom": "Hf136", "place": "2.9 Å into the monoclinic HfO₂(010) from the electrode's outer plane at interface 1", "bonds_angstrom": {"O128": 1.956, "O140": 2.078, "O141": 2.107, "O123": 2.162, "O146": 2.212, "O151": 2.247, "O126": 2.779}, "bader_charge": 2.73, "Hf 4f binding energy from the Fermi level, less that of gaseous HfF₄ from the vacuum, eV": {"r²SCAN": -8.04, "LAK": -7.86, "PBEsol": -8.13}, "its_gain_of_electrons_with_the_hole_in_r²SCAN": 0.44}, {"atom": "O137", "place": "4.2 Å into the monoclinic HfO₂(010) from the electrode's outer plane at interface 1", "bonds_angstrom": {"Hf154": 1.884, "Hf129": 2.016}, "bond_angles_degrees": [177], "bader_charge": -1.26, "O 1s shift, eV": {"r²SCAN": -1.03, "LAK": -1.02, "PBEsol": -1.0}, "parts_of_PBEsol's_shift_eV": {"initial_state": -1.0, "final_state": 0.0}, "O 1s binding energy from the Fermi level, eV": {"r²SCAN": 530.3, "LAK": 530.35, "PBEsol": 530.32}, "its_gain_of_electrons_with_the_hole_in_r²SCAN": 0.0}], "with_the_defect": [{"place": "2.0 Å into the monoclinic HfO₂(010) from the electrode's outer plane at interface 1", "new_bonds_angstrom": {"Hf134–O137": 2.16}, "atoms_with_a_hole": [{"atom": "Ti105", "which": "2.1 Å from the defect's centre", "place": "in the electrode's outer plane at interface 1", "bonds_angstrom": {"N75": 2.05, "N106": 2.061, "N101": 2.09, "N102": 2.119, "N98": 2.159}, "bader_charge": 1.69, "Ti 2p shift, eV": {"r²SCAN": -0.22, "LAK": -0.2, "PBEsol": -0.26}, "parts_of_PBEsol's_shift_eV": {"initial_state": -0.33, "final_state": 0.07}, "Ti 2p₃/₂ binding energy from the Fermi level, eV": {"r²SCAN": 454.87, "LAK": 454.77, "PBEsol": 455.26}, "change_eV": {"r²SCAN": -0.32, "LAK": -0.3, "PBEsol": -0.34}, "parts_of_PBEsol's_change_eV": {"initial_state": -0.43, "final_state": 0.09}}, {"atom": "Hf136", "which": "2.8 Å from the defect's centre", "place": "2.8 Å into the monoclinic HfO₂(010) from the electrode's outer plane at interface 1", "bonds_angstrom": {"O128": 1.958, "O141": 2.087, "O140": 2.117, "O146": 2.136, "O123": 2.174, "O151": 2.252, "N102": 2.877}, "bader_charge": 2.65, "Hf 4f binding energy from the Fermi level, less that of gaseous HfF₄ from the vacuum, eV": {"r²SCAN": -8.57, "LAK": -8.38, "PBEsol": -8.62}, "its_gain_of_electrons_with_the_hole_in_r²SCAN": 0.26, "change_eV": {"r²SCAN": -0.53, "LAK": -0.51, "PBEsol": -0.49}, "parts_of_PBEsol's_change_eV": {"initial_state": -0.31, "final_state": -0.18}}, {"atom": "O137", "which": "2.0 Å from the defect's centre", "place": "3.6 Å into the monoclinic HfO₂(010) from the electrode's outer plane at interface 1", "bonds_angstrom": {"Hf154": 2.069, "Hf129": 2.156, "Hf134": 2.162}, "bond_angles_degrees": [97, 130, 132], "bader_charge": -1.34, "O 1s shift, eV": {"r²SCAN": -0.32, "LAK": -0.35, "PBEsol": -0.25}, "parts_of_PBEsol's_shift_eV": {"initial_state": -0.01, "final_state": -0.24}, "O 1s binding energy from the Fermi level, eV": {"r²SCAN": 531.02, "LAK": 531.02, "PBEsol": 531.07}, "its_gain_of_electrons_with_the_hole_in_r²SCAN": 0.0, "change_eV": {"r²SCAN": 0.72, "LAK": 0.67, "PBEsol": 0.75}, "parts_of_PBEsol's_change_eV": {"initial_state": 0.99, "final_state": -0.24}}], "near_atoms_angstrom": {"Hf134": [-1.4, 0.75, 0.54], "Hf129": [1.66, -0.32, 0.6], "O137": [0.45, 1.16, 1.59], "Ti105": [0.06, 0.04, -2.1], "O146": [-2.2, -1.26, 0.13], "O141": [0.14, -1.33, 2.26], "O123": [1.39, -2.28, 0.17], "N106": [-1.93, 0.54, -1.9], "Hf136": [-0.66, -2.58, 0.8], "N101": [2.09, -0.37, -1.8], "N102": [-0.26, -2.06, -2.0], "N98": [0.4, 2.17, -2.05], "O122": [2.55, 1.64, 0.12], "O127": [-1.71, 2.72, 0.07], "O138": [-2.11, 0.53, 2.43], "Ti118": [-2.24, -1.62, -2.09], "Ti104": [2.36, 1.7, -2.08]}, "PBEsol's initial-state changes of the near atoms' lines, with no hole, eV": {"Hf134 4f": 0.23, "Hf129 4f": 0.06, "O137 1s": 0.99, "Ti105 2p": -0.43, "O146 1s": -0.11, "O141 1s": 0.18, "O123 1s": 0.13, "N106 1s": -0.02, "Hf136 4f": -0.31, "N101 1s": 0.13, "N102 1s": 0.05, "N98 1s": 0.07, "O122 1s": 0.14, "O127 1s": -0.06, "O138 1s": -0.02, "Ti118 2p": -0.06, "Ti104 2p": -0.02}}], "agreement_of_the_functionals_on_the_changes": {"margin": 0.1, "all methods": {"on_each_atom's_sign": {"agree": 3, "disagree": 0}, "on_each_pair's_order": {"agree": 3, "disagree": 0}}, "LAK against r²SCAN": {"on_each_atom's_sign": {"agree": 3, "disagree": 0}, "on_each_pair's_order": {"agree": 3, "disagree": 0}, "mean_difference": -0.00333, "mean_absolute_difference_as_percent_of_the_mean_size": 5.7, "mean_absolute_difference_in_changes_between_atoms_as_percent_of_their_mean_size": 5.6}, "PBEsol against r²SCAN": {"on_each_atom's_sign": {"agree": 3, "disagree": 0}, "on_each_pair's_order": {"agree": 3, "disagree": 0}, "mean_difference": 0.0167, "mean_absolute_difference_as_percent_of_the_mean_size": 5.7, "mean_absolute_difference_in_changes_between_atoms_as_percent_of_their_mean_size": 4.8}}, "median minutes for one hole on 32 CPUs, with each functional starting from the last one's orbitals": {"PBEsol": 18.6, "r²SCAN": 15.3, "LAK": 20.1}, "run_times": ["single points of the ground state in VASP, in PBEsol, then r²SCAN, then LAK, 2 runs (287 to 288 atoms): 3,170 to 6,211 s each on 32 vCPUs (AMD EPYC).", "single points with a core hole in VASP, in PBEsol, then r²SCAN, then LAK, 13 runs (287 to 288 atoms): 1,412 to 11,278 s each on 32 vCPUs (AMD EPYC, Intel Xeon)."]}